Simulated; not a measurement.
{"fragment": "AlH3(N(CH3)3)", "formula": "AlC3H12N", "covered_by": "(Cp)*, 6 in the cell, or 3.3 a nm²", "abbreviations": {"Cp": "cyclopentadienyl, C5H5"}, "face": "θ-CuAl₂(001)", "about": "Part of a network of reactions for the thermal atomic layer deposition of CuAl2 on itself. The slab was cut from the crystal at rev-vdW-DF2's lattice (a = 6.044, c = 4.870 Å), and is 7.1 Å thick, with its lowest 55% of atoms held and Al outermost. In rev-vdW-DF2 it had the lowest surface energy of 29 endings of 9 low-index faces that aren't polar, each in its smallest cell, at chemical potentials midway between those of the film's equilibria with its two neighbouring solids. In rev-vdW-DF2's tests of this slab with Cl, CO and an adatom, a finer k-mesh than the energies' moved an energy of adsorption by up to 0.07 eV (5.8%), a wider cell (where the site was the same) by 0.02 eV (1.8%), and more held layers by 0.10 eV (8.0%), where the percentages are of those energies' mean size. The film is taken to be this form of the crystal, though it may grow in another, or be amorphous.", "method": "Plane-wave PAW DFT in our DFT code. rev-vdW-DF2 made the structures and vibrations, from starts that learned potentials proposed, and r²SCAN+rVV10, optB88-vdW and RPBE are single points on those structures. optB88-vdW is close kin to rev-vdW-DF2, so their agreement shows little. RPBE has no dispersion, so it binds large fragments too weakly, to the slab and to each other. A star marks what is adsorbed. Energies are electronic, with no zero-point energy unless they say so. PET-MAD ran with D3 dispersion. The slab is Al80Cu30, with its lowest 60 atoms held, in a cell of 1.83 nm² by 30 Å, with a dipole correction. Its k-mesh is 2×2 shifted for structures and 3×3 for energies, which are extrapolated from a Gaussian smearing of 0.2 eV. Each energy had a search for lower electronic states. rev-vdW-DF2's also tested for a magnet, and the other methods have spin only where it found one. In a bond or a structure the slab's atoms are marked (s) and the layer's (l), and z is from the slab's highest atom under the layer alone. Atoms count as bonded within 1.22 times the sum of their covalent radii plus 0.1 Å, and hollows of different stacking aren't told apart. Wavenumbers are with the slab held still, so by the reduced mass the stretch of a bond to one of its atoms is too low, by up to about half where that atom is much the lighter. The layer is held still too, so the stretch of a heavy atom's bond to one of its light atoms can be several times too low. The layer's copies are spectators, and whatever the equation names is added to them. Every structure has that same count, which stay whole on the slab but are arranged anew, and its energy is taken against the layer alone, as its own search arranged it, which needn't be the lowest way. What is added can squeeze the spectators into the rest of a small cell, which can cost more than on a wide face at this coverage. Only a metal atom that is added, bare or in a complex, may bond to spectators, and not if one of its ligands is their like. Any other bond to one counts as another species, and so as another step. Whether such a layer would form, or last at a process's temperature, isn't tested here.", "the_layer_alone_in_rev-vdW-DF2": {"copies_by_their_bonds": {"C to 1 Al (×3)": 3, "C to 1 Al": 2, "C to 1 Al (×2)": 1}}, "known_errors": ["Against 9 binding energies of H, O and small molecules on Ru, Rh and Ir, derived from measurements, the mean absolute error was 0.33 eV (29% of the mean size) in rev-vdW-DF2, 0.49 (43%) in r²SCAN+rVV10, 0.33 (29%) in optB88-vdW and 0.29 (25%) in RPBE. In rev-vdW-DF2, all of them were too strong. RPBE's error is mostly that of NH₃ and two alkanes, which it binds too weakly or not at all. In rev-vdW-DF2, 7 differences between them of over 0.2 eV (0.61 on average) were 25% off, and 100% had the right sign. So rev-vdW-DF2 missed our pass mark (0.2 eV and 25%, with differences under 50% off and 85% right in sign). Trends between faces are barely tested. No measured case had a halogen, a precursor or a large ligand, or was on Mo or a compound.", "In all 26 whole reactions that were checked against tabulated enthalpies (of metal halides, carbonyls and RuO₄), all four methods put the way from the gaseous precursor to the film too far uphill, by a mean 1.6 to 1.9 eV a molecule (47% to 57% of the mean size). Their spread doesn't show this error, and how it's shared among the steps is unknown.", "That check is of clean faces. Among spectators only two values were checked, water's binding among O on Ru and CO's barrier to burning among O on Rh (with 0.44 of a layer, against the measured 0.5), and the mean absolute error was 0.18 eV (20% of the mean size) in rev-vdW-DF2, 0.33 (37%) in r²SCAN+rVV10, 0.18 (21%) in optB88-vdW and 0.27 (30%) in RPBE. These are too few for a pass.", "A lower arrangement may exist. A fragment that is no step's reactant has seldom had such a start.", "Of 161 random states and tops on covered faces, a search twice as long from another seed found one lower by over 0.1 eV for 29 (18%), by 1.12 eV at most, and only a higher one for 25. It found one for 1 of the 2 that had none.", "In 14 random cases with no spin in the narrower cells, VASP's r²SCAN+rVV10 gave the saddles' heights over their two ends within 0.008 eV of this program's on average (1.0% of their mean size), and 0.04 eV at worst."], "search": "The learned potential PET-MAD relaxed 112 starts, and then 128 changes to the lowest. The starts brought the free molecule down onto the layer or into a hole in it, or took its poses from the clean face, so a lower form may lie behind a barrier. One more lay on top of the layer, with its bonds held until DFT took over. Some were set aside, as a spectator rose out of contact with the slab (19 starts); one of the slab's atoms left its site (1 start). Another learned potential relaxed the lowest again. DFT relaxed 6 of the proposed structures.", "reaction": "AlH3(N(CH3)3)(g) → AlH3(N(CH3)3)*", "its_energy_eV": {"covered": {"rev-vdW-DF2": -0.92, "r²SCAN+rVV10": -1.05, "optB88-vdW": -1.09, "RPBE": 0.25, "range": "1.34 eV, 162% of their mean size (0.17 eV without RPBE)", "signs": "differ, but only by RPBE's"}, "clean": {"rev-vdW-DF2": -1.75, "r²SCAN+rVV10": -2.0, "optB88-vdW": -1.72, "RPBE": -1.04}}, "rise_from_the_clean_face_eV": {"rev-vdW-DF2": 0.83, "r²SCAN+rVV10": 0.95, "optB88-vdW": 0.63, "RPBE": 1.29, "range": "0.66 eV, 71% of their mean size (0.32 eV without RPBE)", "signs": "agree"}, "entrance": "PET-MAD pressed the molecule through the layer onto the slab and lifted it off in several ways, and DFT relaxed only the highest point of the lowest one or two, with the height of its centre held and springs that keep its bonds from stretching far, which can raise it. A point whose layer then moved by over 0.8 Å is passed over, so the easiest way in may be lower. It lay 5.1 Å from the slab, and at -0.36 eV against the free molecule in rev-vdW-DF2. So no clear barrier over the gas was seen, but the potential may hide one further in. The layer moved by up to 0.4 Å in that relaxation, so a point further in may lie higher.", "in_rev-vdW-DF2": {"bonded": "Al to 4 Al and 1 Cu; H to 1 Al (×3)", "bonded_on_the_clean_face": "Al to 4 Al and 1 Cu; H to 1 Al (×3)", "bonds_to_the_slab_Å": {"Al1–Cu(s)": [2.64], "Al1–Al(s)": [2.73, 2.81, 2.82, 2.86], "H15–Al(s)": [1.75], "H16–Al(s)": [1.77], "H17–Al(s)": [1.77]}, "own_bonds_Å": {"Al1–N6": 2.11, "C2–N6": 1.48, "N6–C7": 1.48, "N6–C11": 1.48, "Al1–H15": 1.77, "Al1–H16": 1.74, "Al1–H17": 1.81}, "bader_charge_e": -0.62, "bader_charges_e": {"Al1": 1.82, "C2": 0.28, "N6": -1.13, "C7": 0.28, "C11": 0.28}, "work_function_eV": {"the_layer_alone": 4.12, "with_it": 3.94}, "wavenumbers_cm-1": "84 101 109 121 155 169 247 267 284 306 316 338 429 440 488 523 593 730 811 989 994 1049 1059 1080 1085 1136 1184 1209 1212 1231 1239 1272 1368 1388 1395 1425 1431 1432 1438 1450 1456 1464 2925 2927 2930 3005 3016 3023 3047 3053 3085", "to_the_nearest_spectators_Å": ["H16–H(l) 1.99", "H9–H(l) 2.10", "H12–H(l) 2.15"], "structure_Å": "Al1 0.00 0.00 1.18; C2 1.89 0.34 3.41; H3 2.36 1.01 2.69; H4 2.27 -0.68 3.25; H5 2.14 0.66 4.44; N6 0.42 0.35 3.22; C7 -0.10 1.68 3.61; H8 0.15 1.89 4.66; H9 0.35 2.45 2.97; H10 -1.19 1.70 3.49; C11 -0.18 -0.69 4.08; H12 -1.27 -0.68 3.94; H13 0.22 -1.67 3.79; H14 0.07 -0.49 5.13; H15 1.44 -1.04 1.09; H16 -0.93 -1.47 1.32; H17 -1.61 0.82 1.31; Cu(s) -0.18 -0.01 -1.46; Al(s) -1.95 1.37 -0.33; Al(s) 1.30 1.78 -0.42; Al(s) -1.52 -1.83 -0.31; Al(s) 1.59 -1.62 -0.55; H(l) 0.10 -3.05 1.96; H(l) -1.22 3.54 2.11; H(l) -3.40 -0.86 3.70"}, "notes": ["Some of the clean face's values are from a cell of another width."], "doubts": ["Some of these results are doubtful; see the notes after them."], "notes_on_the_results": {"doubts": ["AlH3(N(CH3)3)*, with the layer, moves an atom of the slab by about 0.79 Å, so it doesn't simply lie on the face as that was cut.", "In rev-vdW-DF2 2 of 6 starts of AlH3(N(CH3)3)* didn't stay as they were. The lowest of those moved an atom of the surface by 1.9 Å, 0.14 eV above the given state."]}, "run_times": ["a search for a fragment's layers with the learned potential PET-MAD (260 atoms): 10,960 s on 16 vCPUs (AMD EPYC).", "anneals by molecular dynamics, and relaxations with a learned potential, and not DFT (170 atoms): 39 s on one shared H100.", "relaxations with a learned potential, and not DFT, 2 runs (170 to 187 atoms): 2 s each on one shared H100.", "rev-vdW-DF2 relaxation of a slab in our DFT code, 11 runs (170 to 187 atoms): 253 to 1,372 s each on 16 vCPUs (AMD EPYC, Intel Xeon).", "rev-vdW-DF2 single point on a slab in our DFT code, with a search for lower electronic states, 6 runs (170 to 187 atoms): 78 to 536 s each on 16 vCPUs (AMD EPYC, Intel Xeon).", "a search for a fragment's poses with the learned potential PET-MAD (127 atoms): 2,120 s on 16 vCPUs (Intel Xeon).", "a search for a fragment's poses among spectators with the learned potential PET-MAD (187 atoms): 5,065 s on 16 vCPUs (AMD EPYC).", "r²SCAN+rVV10 single point on a slab in our DFT code, with a search for lower electronic states, 4 runs (170 to 187 atoms): 285 to 713 s each on 16 vCPUs (AMD EPYC, Intel Xeon).", "optB88-vdW single point on a slab in our DFT code, with a search for lower electronic states, 4 runs (170 to 187 atoms): 118 to 194 s each on 16 vCPUs (AMD EPYC, Intel Xeon).", "RPBE single point on a slab in our DFT code, with a search for lower electronic states, 4 runs (170 to 187 atoms): 77 to 297 s each on 16 vCPUs (AMD EPYC, Intel Xeon).", "rev-vdW-DF2 force constants of an adsorbate by finite differences in our DFT code, 3 runs (187 atoms): 1,456 to 2,230 s each on 16 vCPUs (Intel Xeon).", "rev-vdW-DF2 relaxation with a molecule's height held in our DFT code, with the learned potential PET-MAD choosing the steps, 2 runs (187 atoms): 381 to 488 s each on 16 vCPUs (AMD EPYC).", "a run of our DFT code that needed more memory (187 atoms): 606 s on 16 vCPUs (Intel Xeon).", "rev-vdW-DF2 single point on a slab in our DFT code, with a search for lower electronic states (187 atoms): 174 s on 32 vCPUs (AMD EPYC)."]}